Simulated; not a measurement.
{"formula": "Ni3Pt", "space_group": "P6_3/mmc", "property": "optical response and colour of a metal", "method": {"name": "r²SCAN", "program": "dft", "known_error": "In our tests on 21 metals, its reflectance near 633 nm missed the measured one by 4 percentage points in the median, but by 19 to 28 in copper, TiN and AuAl₂, and in an earlier test by 38 in VN."}, "notes": ["The spectrum is that of independent particles, without local fields or spin–orbit coupling. The free electrons' damping isn't calculated, but taken as 0.1 eV. The transitions between bands are smeared by 0.1 eV, and their lifetimes, which would smooth peaks and dips, are left out.", "A reflectance is a flat surface's at normal incidence, and the colour is that of its mirror reflection in daylight. They and ε are means over polarisations. The film is free-standing and has that mean ε, and the sunlight is AM1.5G. The sphere is far smaller than the wavelength, and a value for a range is a mean over photon energy.", "These are the figures of the magnetic order that is given, and can change much with that order. The plasma energy and colour can be far off if the moments are false.", "The lowest plasmon is taken as the first energy at which ε₁ rises through zero with an ε₂ under 2, or under 5 if that zero is sharp.", "The remaining notes are on the crystal's structure and ground state.", "r²SCAN can give a metal moments that are too large, or that the real one lacks, and can choose the wrong order."], "structure": {"cell": {"a": 5.144, "c": 4.168}, "sites": [["Ni", "6h", 0.837, 0.674, 0.25], ["Pt", "2c", "1/3", "2/3", 0.25]], "relaxed_in": "r²SCAN", "starting_structure": "a calculated one from the Alexandria database"}, "values": {"unscreened_plasma_energy_of_free_electrons_eV": 5.82, "polarisation_of_plasmon_and_onset": "none, as they are those of the mean ε", "lowest_plasmon_eV": null, "interband_onset_eV": null, "reflectance_percent": {"450 nm": 61, "550 nm": 66, "633 nm": 71, "650 nm": 72}, "permittivity_at_633_nm": {"ε1": -16, "ε2": 21}, "interband_ε2": {"0.5 eV": 90, "0.75 eV": 50, "1 eV": 38, "1.25 eV": 41, "1.5 eV": 37, "2 eV": 20, "3 eV": 12, "5 eV": 5.8}, "plasmonic_quality_−ε1/ε2_at_633_nm": 0.76, "colour_CIELAB": {"L*": 85, "a*": 2, "b*": 5, "C*": 5}, "sunlight_absorbed_by_an_opaque_piece_percent": 29, "daylight_through_a_10_nm_film_percent": 22, "width_of_hyperbolic_range_eV": 0.0, "absorption_of_a_small_sphere_in_water_um2_per_um3": {"400 to 700 nm": 15, "700 to 1350 nm": 3.3}, "mean_interband_ε2_from_800_to_2500_nm": 47}, "ground_state": {"method": "r²SCAN", "program": "dft", "energy_above_hull_meV_per_atom": 33, "magnetic_order": "ferromagnetic"}, "notes_on_the_results": {"notes": ["The mean ε₁ first rises through zero at 8.33 eV, but with an ε₂ of 2.6 that is too damped to count as a plasmon. With such a loss a zero counts only if its width is under a fifth of its energy, and this one's width is 7.16 eV. The mean ε has no plasmon up to 24 eV.", "The mean ε₂ of the transitions between bands is already over 1 at 0.3 eV, the lowest energy that is looked at, so no onset is given.", "At 633 nm, depending on the polarisation, it reflects 70% across c and 74% along c, a contrast of 3 points by the unrounded values.", "The absorption of a small sphere of it in water has no strong, clear peak between 0.5 and 5 eV, but rises to 91 μm² per μm³ by 5 eV. The sphere's plasmon needs ε₁ near −3.5 and a small ε₂.", "From 7.91 eV to 8 eV, the highest that is looked at, ε₁ is negative for one polarisation and positive for another. But to count as hyperbolic it has to be larger in size than ε₂ in both, and no such range is 0.05 eV wide. Within that stretch it comes nearest at 7.99 eV, where ε is −0.60 + 2.6i across c and 0.11 + 2.7i along c.", "The remaining notes are on the crystal's structure and ground state.", "The crystal lies 33 meV per atom above another structure of this formula, one from the Materials Project in space group Pm-3m."]}, "run_times": {"this_property": ["r²SCAN single point with independent-particle optics (8 atoms, 1,200 k-points, 72 empty bands, spin-polarised): 44 min on 4 vCPUs (AMD EPYC)."]}}